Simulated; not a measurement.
{"formula": "Y3Mg3Ag2Al", "space_group": "P-62m", "property": "electric field gradients and quadrupole couplings", "method": {"name": "r²SCAN", "program": "dft", "known_error": "In our tests on 74 crystals, 83 quadrupole couplings of various elements lay typically 10% from the measured ones, and within 25% four times in five, though small ones can be far off."}, "caution": "Some of these results are doubtful; see the notes after them.", "structure": {"cell": {"a": 7.652, "c": 4.202}, "sites": [["Y", "3f", 0.4142, 0, 0], ["Mg", "3g", 0.7547, 0, 0.5], ["Ag", "2d", "1/3", "2/3", 0.5], ["Al", "1a", 0, 0, 0]], "relaxed_in": "r²SCAN", "starting_structure": "a calculated one from the Open Quantum Materials Database"}, "values": {"sites": null}, "ground_state": {"method": "r²SCAN", "program": "dft", "energy_above_hull_meV_per_atom": 50, "magnetic_order": "none"}, "notes_on_the_results": {"notes": ["The gradients are for atoms at rest. Vzz is the tensor's principal value of largest size, in 10²¹ V/m², and η its asymmetry. C_Q is the size of eQVzz/h, for ²⁷Al, which has spin 5/2 and Q = +146.6 mb (Stone, IAEA, INDC(NDS)-0833, 2021). None is given as a value, since a gradient at Al didn't settle.", "The gradient at Al didn't settle, since its Vzz of about +0.32 changes by 0.22 on a coarser mesh of k-points.", "Vzz at other sites: Y +2.43, Mg +0.53, Ag +4.65.", "At another element's site that isn't called unsure, a coarser mesh of k-points may change the gradient by up to a quarter, or by 0.04 × 10²¹ V/m² where it is small."]}, "run_times": {"this_property": ["r²SCAN single point with electric field gradients (9 atoms, 2,420 k-points): 20 s on 16 vCPUs (Intel Xeon).", "r²SCAN single point with electric field gradients (9 atoms, 1,215 k-points): 24 s on 4 vCPUs (AMD EPYC).", "Together these used 6.9 vCPU-minutes."]}}